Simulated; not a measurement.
{"formula": "CsSrFeF6", "space_group": "Imma", "property": "refractive index and optical absorption", "method": {"name": "r²SCAN+U by independent particles, moved to HSE06's gap, without excitons, local fields, phonons or spin–orbit coupling", "program": "dft", "known_error": "We have no test on magnets, and in our tests on 54 other crystals with direct gaps over 1.2 eV, it missed the refractive index measured below the gap by 3% on average."}, "notes": ["In a magnet one shift for all transitions is crude, and those within an ion's own shell, which colour many such crystals, are missing.", "The onsets share the error of HSE06's gap. In our tests on 44 magnetic insulators of 3d metals, HSE06 missed the measured gap, mostly an edge of absorption, by 0.7 eV on average, and was usually too wide.", "Coordinates of k are in the reciprocal axes of the conventional cell.", "The remaining notes are on the crystal's structure and ground state.", "In our tests on five chlorides and bromides, the gap in r²SCAN with a U was up to 1.5 eV too narrow. We have tested no fluoride, whose gap may be several eV too narrow.", "r²SCAN+U can choose the wrong magnetic order, or give one to a crystal that really has none."], "caution": "Some of these results are doubtful; see the notes after them.", "structure": {"cell": {"a": 7.631, "b": 8.113, "c": 10.364}, "sites": [["Cs", "4e", 0, 0.25, 0.5992], ["Sr", "4a", 0, 0, 0], ["Fe", "4c", 0.25, 0.25, 0.25], ["F", "4e", 0, 0.25, 0.1993], ["F", "4e", 0, 0.25, 0.8857], ["F", "16j", 0.2256, 0.0828, 0.3796]], "relaxed_in": "r²SCAN+U (U = 2.5 eV on Fe)", "starting_structure": "a calculated one from the Alexandria database"}, "values": {"refractive_index_at_long_wavelengths": 1.49, "electronic_permittivity": 2.22, "refractive_index_at_589_nm": 1.5, "refractive_index_at_589_nm_by_polarisation": {"along a": 1.49, "along b": 1.51, "along c": 1.51}, "birefringence_at_long_wavelengths": 0.022, "birefringence_at_589_nm": 0.024, "abbe_number": 57, "onset_of_direct_absorption_at_1_per_μm_eV": 5.7, "onset_above_band_gap_eV": 0.83, "onset_of_direct_absorption_at_10_per_μm_eV": 6.28, "direct_absorption_at_589_nm_per_μm": 0, "efficiency_of_an_ideal_solar_cell_0.5_μm_thick_by_direct_absorption_percent": 0.0}, "ground_state": {"method": "r²SCAN+U", "program": "dft", "energy_above_hull_meV_per_atom": 29, "magnetic_order": "antiferromagnetic"}, "notes_on_the_results": {"notes": ["Every transition is moved up by 1.34 eV, which makes the least direct gap 4.87 eV, as in HSE06. That is also its band gap.", "The transition across r²SCAN+U's least direct gap, at the zone-boundary point k = (0.5, 0, 0.5), is forbidden or nearly so: its Kane energy 2|p|²/m is under 0.01 eV. No transition at that point up to 3.0 eV higher has a mean Kane energy of 1 eV.", "Direct absorption that is under 1 per μm, but can still matter in a thick piece, begins at the least direct gap of 4.87 eV.", "Some polarisation reaches 1 per μm at 5.14 eV, but from 5.20 to 5.68 eV none does, and only at 5.74 eV do they all. By axis, it is first reached at 5.69 eV along a, 5.74 eV along b and 5.14 eV along c. In between, the strongest absorption falls back to 0.00 per μm, at 5.37 eV.", "Up to 12 eV, the mean ε₂, smoothed by 0.1 eV, has 5 peaks, of which the lowest in energy and the most prominent are 1.7 at 6.6 eV, 0.75 at 7.7 eV, 1.2 at 8.6 eV and 0.48 at 9.5 eV.", "A weaker band lies below the main absorption, and the onset at 1 per μm may be either's."]}, "run_times": {"this_property": ["HSE06 single point with band energies (18 atoms, 16 k-points, bands at 3 k-points, spin-polarised): 39 s on 16 vCPUs (Intel Xeon).", "r²SCAN+U single point with independent-particle optics (18 atoms, 5×5×5 k-mesh, 161 bands, k·p interpolation between the k-points, spin-polarised): 1.7 min on 16 vCPUs (Intel Xeon).", "r²SCAN+U single point with independent-particle optics (18 atoms, 5×5×5 k-mesh, 1 k-point for the optics, 55 empty bands, spin-polarised): 59 s on 16 vCPUs (Intel Xeon).", "Together these used 54 vCPU-minutes."]}}